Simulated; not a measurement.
{"material": "I4/mcm Zr₂Ni(211) on P6₄22 TaSi₂(10-10)", "family": "joints between two conductors", "design": {"substrate": "TaSi2", "film": "Zr2Ni", "fit": 1}, "method": "One abrupt interface between two stoichiometric slabs in vacuum, at 0 K, with the film strained to the substrate. Indices are on the axes of each space group's standard setting. Each crystal was relaxed beforehand in r²SCAN+rVV10 in VASP. The learned potential PET-MAD ranked its faces and endings, and with D3 chose the arrangement, and but for magnetic metals and some other magnets set the film's thinning and inner displacements and each slab's far face, which DFT holds as they are. r²SCAN+rVV10 in our DFT code (PAW, 480 eV, dipole correction) relaxed up to 6 Å on each side of the interface, and the same atoms of each slab alone, for up to three pairs of endings. The values are those of the pair with the highest work of separation less the cost of its two cuts, which is the potential's less what the bare slabs gain in DFT.", "check_against_measurements": {"summary": "The works were compared with published values for 30 pairs. The 6 pairs of solid elements, whose values rest on estimated surface energies, were 0.27 J/m² off (root mean square), but the 24 of a metal on a carbide, nitride or boride, mostly measured as liquid drops and then raised by 28% (the median by which the solid metals' calculated surface energies exceed their liquids' measured surface tensions), were 1.3 J/m² too high on average, and their differences hardly beat predicting none (1.15 against 1.26 J/m²). The work functions of 41 faces, nearly all of elements, were 0.31 eV off, and 0.11 eV too low on average. Works between other compounds, and the distance, are unchecked. About a fifth of the library was added after this comparison: most of its magnets, ordered alloys and semimetals, every crystal of over 24 atoms, and those with Pr, Nd or a noble gas.", "properties": {"work of separation": {"bar": "missed, with an error in a change of 1.18 J/m², against a bar of 0.45 and 1.44 for predicting no change", "least_change_taken_as_resolved": "1.45 J/m²"}, "contact potential": {"bar": "missed, with an error in a change of 0.41 eV, against a bar of 0.30 and 0.82 for predicting no change", "least_change_taken_as_resolved": "0.45 eV"}}}, "warnings": ["Nothing tests how far the two crystals would react in time, or whether this interface could be grown. Other faces, endings or oxygen contents can give very different values."], "caution": "Some of these results are doubtful; see the notes after them.", "substrate": {"formula": "TaSi2", "space_group": "P6_422", "lattice_lengths_A": [4.767, 4.767, 6.553], "face": "(10-10)", "cells_in_the_ending": 1, "outer_planes_before_relaxing": "Ta, Si₂ at 0.7 Å, Si at 1.3 Å, Ta₂ at 2.1 Å", "on_the_relaxed_bare_face": "each element's outermost atom lies at a depth of 0.0 Å for Ta and 0.3 Å for Si", "bare_work_function_eV": 3.84}, "film": {"formula": "Zr2Ni", "space_group": "I4/mcm", "lattice_lengths_A": [6.451, 6.451, 5.235], "face": "(211)", "cells_in_the_ending": 1, "outer_planes_before_relaxing": "Ni, ZrNi at 1.4 Å, Zr₂ at 1.9 Å, ZrNi at 2.4 Å", "on_the_relaxed_bare_face": "each element's outermost atom lies at a depth of 0.0 Å for Ni and 1.2 Å for Zr", "note": "The lattice lengths are the unstrained crystal's, and the bare levels the strained film's.", "bare_work_function_eV": 4.09}, "fit": "3 cells of Zr₂Ni(211) on 4 of TaSi₂(10-10), with [01-1] along [1-21-3], in 124.9 Å² and 198 atoms; the film is strained by +0.4% and −3.8% in the plane and +1.9% along its normal", "values": {"work_of_separation_J_per_m2": 4.45, "shortest_distance_across_A": 2.16, "contact_potential_eV": 0.24}, "standard_errors": {}, "definitions": {"work_of_separation_J_per_m2": "The energy to part the interface into two relaxed slabs, with the film still strained.", "shortest_distance_across_A": "The shortest distance between an atom of the substrate and one of the film.", "contact_potential_eV": "The film's work function less the substrate's, on the bare faces that join."}, "search": ["the learned potential PET-MAD, with D3's dispersion, relaxed 48 placings of 6 pairs of endings, and has a work of separation of 4.64 J/m² for this one", "TaSi₂ ends, before relaxing and in one cell of its face, in Ta, Si₂ at 0.7 Å, Si at 1.3 Å, Ta₂ at 2.1 Å", "Zr₂Ni ends, before relaxing and in one cell of its face, in Ni, ZrNi at 1.4 Å, Zr₂ at 1.9 Å, ZrNi at 2.4 Å"], "other_endings": ["in the same DFT with TaSi₂ ending in Si₂, Si at 0.7 Å, Ta₂ at 1.4 Å, Si at 2.2 Å and Zr₂Ni ending in ZrNi, Zr₂ at 0.6 Å, ZrNi at 1.2 Å, ZrNi at 2.6 Å, which ranks 0.14 J/m² behind: contact potential −0.51 eV and work of separation 4.14 J/m², with a bare work function of 4.49 eV for TaSi₂, a bare work function of 3.98 eV for Zr₂Ni and Ni–Si nearest across (its joined cell's furthest atom, of Si, moved 1.82 Å; less sure, for a rearranged joined cell)", "in the same DFT with TaSi₂ ending in Si₂, Si at 0.7 Å, Ta₂ at 1.4 Å, Si at 2.2 Å, which ranks 0.16 J/m² behind: contact potential −0.41 eV and work of separation 4.29 J/m², with a bare work function of 4.49 eV for TaSi₂ and Ni–Si nearest across (its joined cell's furthest atom, of Si, moved 1.97 Å; less sure, for a rearranged joined cell)"], "bonding": "shortest distance across 2.16 Å (Ni–Si, the film's atom first); contacts within 1.17 times their covalent radii and 0.7 Å of both atoms' shortest: Ni–Si 12.0 per nm² at 2.16–2.56 Å, Ni–Ta 6.4 per nm² at 2.55–3.26 Å, Zr–Si 12.0 per nm² at 2.63–2.92 Å, Zr–Ta 10.4 per nm² at 2.78–3.22 Å", "structure": {"cell_A": [[4.767, 6.553, 0.0], [-14.302, 6.553, 0.0], [0.0, 0.0, 38.4]], "symbols": "Si Si Si Ta Ta Si Si Si Ta Si Si Si Ta Ta Si Si Si Ta Si Si Si Ta Ta Si Si Si Ta Si Si Si Ta Ta Si Si Si Ta Si Si Si Ta Ta Si Si Si Ta Si Si Si Ta Ta Si Si Si Ta Si Si Si Ta Ta Si Si Si Ta Si Si Si Ta Ta Si Si Si Ta Si Si Si Ta Ta Si Si Si Ta Si Si Si Ta Ta Si Si Si Ta Si Si Si Ta Ta Si Si Si Ta Si Si Si Ta Ta Si Si Si Ta Zr Zr Zr Zr Ni Ni Zr Zr Zr Zr Ni Ni Zr Zr Zr Zr Ni Ni Zr Zr Zr Zr Ni Ni Zr Zr Zr Zr Ni Ni Zr Zr Zr Zr Ni Ni Zr Zr Zr Zr Ni Ni Zr Zr Zr Zr Ni Ni Zr Zr Zr Zr Ni Ni Zr Zr Zr Zr Ni Ni Zr Zr Zr Zr Ni Ni Zr Zr Zr Zr Ni Ni Zr Zr Zr Zr Ni Ni Zr Zr Zr Zr Ni Ni Zr Zr Zr Zr Ni Ni", "substrate_atoms": 108, "positions_from_the_learned_potential_A": [[-6.13, 6.34, 7.22], [-8.16, 8.96, 7.21], [-9.54, 4.37, 7.64], [-8.4, 6.56, 8.37], [-5.9, 8.73, 8.37], [-7.15, 10.92, 8.99], [-8.26, 8.72, 9.8], [-6.04, 6.57, 9.8], [-9.54, 10.92, 10.42], [-8.3, 6.53, 11.07], [-6.01, 8.76, 11.07], [-7.15, 10.92, 11.69], [-5.96, 6.55, 12.45], [-8.34, 8.74, 12.45], [-9.55, 10.92, 13.21], [-5.9, 8.72, 13.84], [-8.41, 6.53, 13.81], [-7.17, 10.9, 14.48], [-5.91, 6.51, 15.15], [-8.41, 8.67, 15.12], [-4.78, 10.84, 15.73], [-8.31, 6.42, 16.43], [-5.92, 8.63, 16.5], [-7.15, 10.73, 17.14], [-8.35, 8.57, 17.79], [-7.97, 6.5, 19.1], [-9.44, 10.84, 18.41], [-1.36, 6.34, 7.22], [-3.39, 8.96, 7.21], [-4.77, 4.37, 7.64], [-3.64, 6.56, 8.37], [-1.13, 8.73, 8.37], [-7.15, 4.37, 8.99], [-3.49, 8.72, 9.8], [-1.27, 6.57, 9.8], [-4.77, 10.92, 10.42], [-3.53, 6.53, 11.07], [-1.24, 8.76, 11.07], [-7.15, 4.37, 11.69], [-1.19, 6.55, 12.45], [-3.58, 8.74, 12.45], [-4.78, 10.91, 13.18], [-1.12, 8.74, 13.8], [-3.64, 6.57, 13.83], [-7.14, 4.37, 14.44], [-1.14, 6.59, 15.17], [-3.59, 8.78, 15.13], [-4.73, 4.44, 15.74], [-3.58, 6.67, 16.5], [-1.16, 8.81, 16.41], [-7.08, 4.34, 17.36], [-4.67, 7.75, 18.69], [-0.47, 7.29, 18.42], [-4.68, 10.52, 18.36], [-10.9, 6.34, 7.22], [1.37, 2.4, 7.21], [-9.54, 10.92, 7.64], [-13.17, 6.56, 8.37], [-10.66, 8.73, 8.37], [2.38, 4.37, 8.99], [1.27, 2.17, 9.8], [-10.8, 6.57, 9.8], [-0.0, 4.37, 10.42], [-13.06, 6.53, 11.07], [-10.77, 8.76, 11.07], [2.38, 4.37, 11.69], [-10.73, 6.55, 12.45], [1.19, 2.18, 12.45], [0.01, 4.37, 13.22], [-10.69, 8.71, 13.9], [-13.17, 6.57, 13.92], [2.38, 4.36, 14.52], [-10.69, 6.5, 15.21], [1.13, 2.2, 15.27], [-9.53, 10.9, 15.76], [-13.15, 6.57, 16.71], [-10.72, 8.67, 16.63], [2.39, 4.32, 17.31], [1.15, 2.4, 18.15], [-10.34, 6.53, 18.16], [0.05, 4.78, 18.48], [3.4, 6.34, 7.22], [-3.39, 2.4, 7.21], [-0.0, 4.37, 7.64], [1.13, 6.56, 8.37], [-1.13, 2.18, 8.37], [-2.38, 4.37, 8.99], [-3.49, 2.17, 9.8], [3.5, 6.57, 9.8], [-4.77, 4.37, 10.42], [1.24, 6.53, 11.07], [-1.24, 2.2, 11.07], [-2.39, 4.37, 11.69], [3.58, 6.55, 12.45], [-3.58, 2.18, 12.45], [-4.74, 4.38, 13.17], [-1.13, 2.19, 13.91], [1.14, 6.55, 13.84], [-2.37, 4.41, 14.49], [3.65, 6.57, 15.2], [-3.6, 2.23, 15.12], [-0.04, 4.41, 15.81], [1.2, 6.59, 16.49], [-1.21, 2.22, 16.7], [-2.28, 4.6, 17.36], [-3.71, 2.53, 17.74], [3.46, 6.37, 17.87], [-4.78, 4.92, 18.36], [2.68, 4.56, 31.19], [-8.09, 11.79, 30.86], [1.06, 1.64, 30.82], [-9.65, 8.96, 30.4], [3.91, 6.58, 30.29], [-10.08, 11.07, 28.98], [-10.89, 6.77, 28.81], [1.93, 3.06, 28.42], [-7.53, 10.4, 28.31], [-13.72, 6.76, 27.96], [-9.75, 8.94, 27.66], [0.14, 2.39, 26.4], [-10.15, 11.15, 26.2], [-6.83, 11.85, 25.78], [-11.59, 8.25, 25.74], [-8.26, 8.96, 25.34], [-13.79, 6.78, 25.12], [-8.66, 11.23, 23.84], [0.1, 2.39, 23.64], [-10.82, 9.71, 23.16], [3.49, 6.19, 23.04], [-12.24, 6.92, 22.64], [-8.29, 9.05, 22.49], [1.7, 2.51, 21.18], [-8.69, 11.3, 21.17], [-0.36, 0.92, 20.1], [-9.94, 8.53, 20.22], [2.63, 4.73, 20.2], [-12.1, 7.46, 19.41], [-7.14, 11.75, 19.02], [-2.09, 6.74, 31.19], [1.44, 7.42, 30.86], [-3.71, 3.82, 30.82], [-0.11, 4.59, 30.4], [-0.86, 8.76, 30.29], [-0.55, 6.7, 28.98], [-1.35, 2.4, 28.81], [-2.83, 5.25, 28.42], [2.0, 6.03, 28.31], [-4.19, 2.39, 27.96], [-0.22, 4.57, 27.66], [-4.63, 4.58, 26.4], [-0.61, 6.78, 26.2], [2.71, 7.48, 25.78], [-2.05, 3.88, 25.74], [1.28, 4.59, 25.34], [-4.25, 2.41, 25.12], [0.86, 6.79, 23.83], [-4.66, 4.57, 23.65], [-1.46, 5.27, 23.28], [-1.32, 8.28, 23.12], [-2.8, 2.28, 22.55], [1.28, 4.64, 22.62], [-3.4, 4.53, 21.33], [0.45, 6.6, 21.07], [-5.19, 2.86, 20.28], [-0.58, 3.78, 20.99], [-2.48, 6.25, 19.79], [-2.4, 3.38, 19.32], [1.84, 7.45, 19.09], [-6.86, 8.92, 31.19], [-3.32, 9.6, 30.86], [-8.48, 6.01, 30.82], [-4.88, 6.78, 30.4], [-5.62, 10.95, 30.29], [-5.32, 8.88, 28.98], [-6.12, 4.58, 28.81], [-7.6, 7.43, 28.42], [-2.76, 8.21, 28.31], [-8.96, 4.58, 27.96], [-4.99, 6.75, 27.66], [-9.39, 6.76, 26.4], [-5.38, 8.96, 26.2], [-2.06, 9.66, 25.78], [-6.82, 6.07, 25.74], [-3.49, 6.77, 25.34], [-9.02, 4.59, 25.12], [-3.86, 8.97, 23.82], [-9.41, 6.82, 23.63], [-6.1, 7.54, 23.3], [-6.1, 10.47, 23.16], [-7.54, 4.6, 22.82], [-3.52, 6.79, 22.51], [-7.94, 6.98, 21.33], [-3.89, 8.97, 21.05], [-10.0, 5.42, 20.79], [-5.53, 6.17, 20.83], [-6.81, 9.15, 19.94], [-7.31, 4.47, 19.87], [-2.59, 8.78, 18.52]], "relaxed_positions_A": [[-6.13, 6.34, 7.22], [-8.16, 8.96, 7.21], [-9.54, 4.37, 7.64], [-8.4, 6.56, 8.37], [-5.9, 8.73, 8.37], [-7.15, 10.92, 8.99], [-8.26, 8.72, 9.8], [-6.04, 6.57, 9.8], [-9.54, 10.92, 10.42], [-8.3, 6.53, 11.07], [-6.01, 8.76, 11.07], [-7.15, 10.92, 11.69], [-5.96, 6.55, 12.45], [-8.34, 8.74, 12.45], [-9.55, 10.92, 13.21], [-5.9, 8.72, 13.87], [-8.39, 6.54, 13.84], [-7.16, 10.9, 14.49], [-5.89, 6.52, 15.21], [-8.41, 8.69, 15.16], [-4.78, 10.86, 15.75], [-8.33, 6.45, 16.49], [-5.92, 8.66, 16.56], [-7.17, 10.75, 17.19], [-8.36, 8.6, 17.86], [-8.0, 6.5, 19.17], [-9.43, 10.86, 18.47], [-1.36, 6.34, 7.22], [-3.39, 8.96, 7.21], [-4.77, 4.37, 7.64], [-3.64, 6.56, 8.37], [-1.13, 8.73, 8.37], [-7.15, 4.37, 8.99], [-3.49, 8.72, 9.8], [-1.27, 6.57, 9.8], [-4.77, 10.92, 10.42], [-3.53, 6.53, 11.07], [-1.24, 8.76, 11.07], [-7.15, 4.37, 11.69], [-1.19, 6.55, 12.45], [-3.58, 8.74, 12.45], [-4.78, 10.91, 13.19], [-1.13, 8.74, 13.83], [-3.63, 6.57, 13.87], [-7.13, 4.37, 14.48], [-1.13, 6.57, 15.21], [-3.61, 8.77, 15.16], [-4.73, 4.44, 15.78], [-3.56, 6.66, 16.56], [-1.17, 8.81, 16.46], [-7.05, 4.37, 17.45], [-4.67, 7.74, 18.75], [-0.51, 7.29, 18.48], [-4.69, 10.54, 18.41], [-10.9, 6.34, 7.22], [1.37, 2.4, 7.21], [-9.54, 10.92, 7.64], [-13.17, 6.56, 8.37], [-10.66, 8.73, 8.37], [2.38, 4.37, 8.99], [1.27, 2.17, 9.8], [-10.8, 6.57, 9.8], [-0.0, 4.37, 10.42], [-13.06, 6.53, 11.07], [-10.77, 8.76, 11.07], [2.38, 4.37, 11.69], [-10.73, 6.55, 12.45], [1.19, 2.18, 12.45], [0.01, 4.37, 13.22], [-10.69, 8.72, 13.91], [-13.17, 6.57, 13.94], [2.37, 4.37, 14.53], [-10.68, 6.52, 15.24], [1.11, 2.18, 15.28], [-9.53, 10.89, 15.8], [-13.15, 6.57, 16.74], [-10.71, 8.68, 16.68], [2.39, 4.33, 17.33], [1.14, 2.4, 18.23], [-10.36, 6.54, 18.21], [0.04, 4.79, 18.53], [3.4, 6.34, 7.22], [-3.39, 2.4, 7.21], [-0.0, 4.37, 7.64], [1.13, 6.56, 8.37], [-1.13, 2.18, 8.37], [-2.38, 4.37, 8.99], [-3.49, 2.17, 9.8], [3.5, 6.57, 9.8], [-4.77, 4.37, 10.42], [1.24, 6.53, 11.07], [-1.24, 2.2, 11.07], [-2.39, 4.37, 11.69], [3.58, 6.55, 12.45], [-3.58, 2.18, 12.45], [-4.75, 4.38, 13.18], [-1.14, 2.18, 13.92], [1.14, 6.56, 13.87], [-2.37, 4.4, 14.5], [3.65, 6.56, 15.23], [-3.62, 2.23, 15.16], [-0.03, 4.4, 15.84], [1.2, 6.59, 16.55], [-1.21, 2.2, 16.73], [-2.26, 4.58, 17.39], [-3.72, 2.52, 17.8], [3.47, 6.39, 17.95], [-4.72, 4.91, 18.44], [2.69, 4.58, 31.27], [-8.08, 11.81, 30.94], [1.07, 1.67, 30.9], [-9.63, 8.99, 30.48], [3.92, 6.61, 30.37], [-10.07, 11.1, 29.06], [-10.87, 6.8, 28.89], [1.95, 3.09, 28.5], [-7.52, 10.43, 28.39], [-13.71, 6.79, 28.04], [-9.74, 8.97, 27.74], [0.15, 2.42, 26.48], [-10.14, 11.18, 26.28], [-6.82, 11.88, 25.86], [-11.58, 8.28, 25.82], [-8.25, 8.99, 25.42], [-13.78, 6.81, 25.2], [-8.68, 11.22, 23.93], [0.13, 2.38, 23.72], [-10.82, 9.7, 23.26], [3.48, 6.18, 23.12], [-12.18, 6.88, 22.74], [-8.26, 9.07, 22.55], [1.7, 2.47, 21.28], [-8.67, 11.3, 21.27], [-0.33, 0.86, 20.22], [-9.93, 8.5, 20.32], [2.62, 4.65, 20.23], [-12.13, 7.45, 19.5], [-7.12, 11.74, 19.11], [-2.08, 6.77, 31.27], [1.46, 7.45, 30.94], [-3.7, 3.85, 30.9], [-0.1, 4.62, 30.48], [-0.84, 8.79, 30.37], [-0.54, 6.73, 29.06], [-1.34, 2.43, 28.89], [-2.82, 5.27, 28.5], [2.02, 6.06, 28.39], [-4.18, 2.42, 28.04], [-0.21, 4.6, 27.74], [-4.61, 4.61, 26.48], [-0.6, 6.81, 26.28], [2.72, 7.51, 25.86], [-2.04, 3.91, 25.82], [1.29, 4.62, 25.42], [-4.24, 2.44, 25.2], [0.84, 6.78, 23.89], [-4.67, 4.6, 23.72], [-1.45, 5.25, 23.36], [-1.33, 8.29, 23.18], [-2.8, 2.31, 22.76], [1.28, 4.63, 22.69], [-3.4, 4.5, 21.38], [0.46, 6.59, 21.13], [-5.2, 2.87, 20.36], [-0.6, 3.73, 21.03], [-2.47, 6.27, 19.9], [-2.36, 3.36, 19.34], [1.83, 7.42, 19.17], [-6.85, 8.95, 31.27], [-3.31, 9.63, 30.94], [-8.47, 6.04, 30.9], [-4.87, 6.8, 30.48], [-5.61, 10.97, 30.37], [-5.3, 8.91, 29.06], [-6.11, 4.61, 28.89], [-7.59, 7.46, 28.5], [-2.75, 8.24, 28.39], [-8.95, 4.61, 28.04], [-4.97, 6.78, 27.74], [-9.38, 6.79, 26.48], [-5.37, 8.99, 26.28], [-2.05, 9.69, 25.86], [-6.81, 6.1, 25.82], [-3.48, 6.8, 25.42], [-9.01, 4.62, 25.2], [-3.86, 8.97, 23.89], [-9.4, 6.84, 23.71], [-6.09, 7.52, 23.38], [-6.08, 10.48, 23.27], [-7.54, 4.59, 22.88], [-3.5, 6.79, 22.57], [-7.92, 6.97, 21.42], [-3.9, 8.99, 21.13], [-10.0, 5.42, 20.87], [-5.53, 6.14, 20.88], [-6.79, 9.15, 20.04], [-7.3, 4.45, 19.89], [-2.59, 8.78, 18.57]], "largest_force_eV_per_A": 0.043}, "notes_on_the_results": {"warnings": ["The joined cell has rearranged, moving an atom of Si in TaSi₂ by 2.3 Å and an atom of Ni in Zr₂Ni by 1.2 Å, and another search could end elsewhere."]}, "run_times": ["structure search with the learned potential PET-MAD and D3 (198 atoms): 639 s on 16 vCPUs (AMD EPYC).", "r²SCAN+rVV10 relaxation of a slab in our DFT code, 7 runs (90 to 198 atoms): 142 to 1,454 s each on 16 vCPUs (Intel Xeon).", "r²SCAN+rVV10 single point of a slab in our DFT code, 7 runs (90 to 198 atoms): 88 to 772 s each on 16 vCPUs (Intel Xeon)."]}